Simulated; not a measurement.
{"material": "amorphous SiO₂/largely crystalline HfO₂ with an oxide layer of 50% Y and 50% Zr", "family": "dipole layers between amorphous silica and largely crystalline hafnia", "design": {"dopant": "Y", "codopant": "Zr", "share": 50}, "added_cations_1e14_per_cm2": {"Y": 3.63, "Zr": 3.63}, "method": "Learned potentials made this structure. NEP89 quenched the two films, and PET-MAD relaxed them, and then, with every mass set to 25 u, melted the middle of the stack at 5000 K, held it at 3200 K for 4.5 ps, cooled it to 1400 K in 9 ps and then to 100 K, and relaxed it. r²SCAN at 500 eV (PAW, Γ point, dipole correction) then relaxed it for up to 12 steps, towards 0.12 eV/Å. Atoms tagged 0 stayed where the potentials put them, and those tagged 2 moved as one body. The undoped stacks' and crystalline oxides' values were calculated beforehand in the DFT code, with the same PAW files. A threshold shift is the vacuum step of a blank, which is the same stack with a layer of HfO₂, less this stack's.", "check_against_measurements": "This method missed its check: for six elements, differences between mean shifts were 0.32 V off, where 0.25 was allowed and predicting no change gives 0.44. That supports a large change's direction, and not its size. The other quantities are unchecked. Measured with Y alone, in other stacks: −0.14 V for 0.1 nm of its oxide, and −0.22 V for 0.7 nm (Zheng et al., IEEE Transactions on Electron Devices, 2022). No measured shift was compared for Zr.", "limits": "There is no silicon channel, gate metal or fixed charge, and the layer was put at the interface by hand. The potentials have no explicit long-range electrostatics. PET-MAD's energies favour large dipoles more than r²SCAN's do, so it probably exaggerates differences between layers. The slab's free faces can set its gap. The melt's height is fixed by an assumed volume for each oxide, which the added thickness mostly repeats.", "note": "This is one small glass. Its step scatters from glass to glass by 0.6 to 1.2 V, depending on the layer, so only the mean of many is a prediction. A state's shares are as the DFT code divides it among the atoms, and another division would give other shares.", "zero_of_the_shifts": "The blank only adds HfO₂ to HfO₂, which should shift nothing, yet its vacuum step lies 0.26 ± 0.05 V from that of the stack with no layer, for an unknown cause. So the zero of these shifts is unsure by about that much, and those from the blank were mostly more negative than the measured ones.", "threshold_shift_of_all_cells_V": {"mean": -0.286, "standard_error": 0.068, "cells": 128, "mean_from_the_stack_with_no_layer": -0.021}, "r2SCAN": {"vacuum_step_hafnia_less_silica_eV": -1.437, "slab_gap_eV": 3.944, "highest_filled_state_shares": {"O": 0.95, "Si": 0.0, "Hf": 0.02, "Y": 0.01, "Zr": 0.01}, "lowest_empty_state_shares": {"O": 0.39, "Si": 0.0, "Hf": 0.6, "Y": 0.0, "Zr": 0.01}, "threshold_shift_V": -0.155, "largest_force_left_eV_per_angstrom": 0.107, "dopants": {"Y": {"effective_coordination_number": 5.29, "oxygen_bond_angstrom": 2.309, "share_of_its_oxygens_on_Si": 0.33, "share_of_its_oxygens_on_Hf": 0.62}, "Zr": {"effective_coordination_number": 5.15, "oxygen_bond_angstrom": 2.083, "share_of_its_oxygens_on_Si": 0.39, "share_of_its_oxygens_on_Hf": 0.57}}, "Si_O_Si_bridges": 43, "oxygens_on_one_Si": 11, "O_O_bonds": 0}, "structure_from_the_learned_potentials": {"cell_angstrom": [10.5, 10.5, 29.0], "elements": "O O O Si O Si O Si O O O Si Si O Si O Si O O Si O O O Si Si O O O Si Si O Si O Si O Si O Si O Si O O Si O Si O O O O Si O O O O O O O O O O Si O Si O Si O O O O O Si O O O O O Hf O Hf Hf Hf Hf O O O O Hf O O Hf O O Hf O O Hf O O Hf O O O Hf O O O O Hf O Hf Hf O O O Hf O Hf O Hf O Hf O O Hf O O O O O O O O O O Hf Hf O Hf O Hf O O Hf O O O Y O Y O O O Zr O O O O O O O Zr O Zr Y Zr Y", "tags": "0001011001011100000101101101110001101010100110110100101011000011010100011111211122112121222222122211211121212212221112121112222121121121221221121111111111111111111111", "positions_angstrom": [[5.747, 2.725, 7.537], [1.735, 3.892, 5.568], [0.318, 4.396, 7.715], [6.281, 2.93, 9.129], [6.294, 5.914, 7.397], [3.853, 4.814, 10.187], [0.79, 6.52, 9.235], [0.259, 4.372, 6.087], [9.318, 0.576, 5.306], [7.367, 2.879, 10.726], [5.131, 6.697, 5.301], [10.124, 1.112, 11.501], [0.767, 4.893, 9.193], [9.768, 4.243, 14.629], [8.843, 1.992, 5.967], [10.344, 5.91, 5.684], [7.461, 5.685, 8.499], [9.013, 8.357, 5.946], [1.593, 8.544, 7.67], [4.883, 0.03, 9.83], [6.5, 4.325, 5.346], [4.354, 8.937, 13.413], [9.914, 1.261, 9.904], [5.953, 2.95, 5.948], [1.392, 8.021, 9.179], [1.577, 10.17, 14.868], [3.918, 0.04, 8.533], [2.32, 4.5, 9.633], [10.428, 5.305, 15.779], [4.324, 7.779, 9.268], [9.634, 3.344, 5.477], [9.035, 6.769, 6.148], [1.346, 0.962, 8.339], [10.2, 8.795, 11.522], [1.842, 3.772, 13.107], [6.416, 5.857, 5.768], [4.281, 0.399, 11.266], [2.049, 9.017, 6.188], [5.355, 8.93, 9.816], [10.226, 0.905, 8.37], [7.321, 6.444, 9.936], [4.352, 7.884, 7.64], [3.193, 3.701, 6.296], [0.442, 8.974, 10.077], [7.906, 6.588, 11.452], [0.735, 9.336, 5.33], [2.853, 8.135, 9.885], [6.959, 2.848, 13.621], [9.304, 1.963, 7.536], [8.8, 3.691, 11.032], [8.743, 6.346, 7.721], [9.842, 10.011, 7.643], [8.35, 5.022, 11.91], [4.4, 3.028, 5.383], [9.495, 1.387, 14.61], [3.531, 5.275, 6.777], [6.023, 1.26, 9.678], [3.837, 4.906, 11.798], [7.236, 1.981, 5.632], [2.794, 10.474, 6.295], [9.833, 9.723, 6.043], [7.792, 6.409, 5.193], [3.43, 3.901, 13.013], [4.052, 4.435, 14.434], [3.943, 6.858, 6.403], [10.057, 4.265, 10.134], [7.516, 4.09, 8.816], [9.203, 7.539, 11.409], [2.828, 7.73, 5.59], [3.059, 2.506, 7.418], [2.815, 0.906, 7.648], [9.495, 2.57, 12.044], [9.473, 0.058, 19.655], [1.809, 2.353, 15.555], [6.095, 7.238, 15.199], [9.132, 8.013, 20.133], [0.486, 5.466, 23.377], [8.177, 9.498, 14.54], [3.093, 3.995, 16.063], [0.708, 1.183, 19.738], [2.238, 8.13, 22.272], [7.485, 5.466, 23.377], [4.985, 10.446, 19.081], [10.2, 10.093, 16.779], [7.487, 6.719, 21.793], [5.796, 7.59, 20.235], [9.236, 8.13, 22.275], [1.744, 10.328, 18.786], [7.484, 3.995, 21.989], [5.733, 2.879, 22.279], [0.485, 9.245, 21.989], [9.234, 4.318, 23.804], [7.487, 0.214, 23.383], [7.484, 1.468, 21.801], [6.879, 2.096, 16.451], [0.486, 0.213, 23.383], [5.74, 9.567, 23.804], [2.236, 4.316, 23.806], [0.483, 6.963, 19.616], [1.79, 2.834, 20.159], [7.488, 9.247, 21.986], [4.342, 5.044, 17.302], [7.546, 6.603, 19.734], [0.085, 7.849, 17.963], [5.731, 1.511, 23.755], [0.593, 2.12, 17.966], [2.234, 6.759, 23.744], [5.909, 6.686, 17.015], [5.736, 6.761, 23.746], [3.984, 5.466, 23.375], [1.526, 0.571, 16.659], [3.982, 3.993, 21.986], [9.234, 9.565, 23.807], [9.237, 1.509, 23.755], [3.5, 9.304, 18.756], [10.015, 4.668, 17.214], [5.993, 3.64, 17.547], [2.233, 1.506, 23.757], [7.541, 1.068, 14.727], [5.733, 4.32, 23.801], [5.435, 0.657, 17.205], [3.458, 10.314, 16.962], [7.517, 7.612, 17.928], [2.234, 2.876, 22.282], [0.485, 6.718, 21.791], [3.986, 6.719, 21.791], [2.238, 9.564, 23.802], [9.338, 2.634, 20.043], [9.238, 6.759, 23.749], [6.216, 5.332, 18.888], [2.379, 7.907, 20.063], [0.485, 1.466, 21.8], [1.671, 5.388, 19.146], [4.299, 7.621, 17.928], [9.234, 2.878, 22.28], [0.184, 3.999, 18.942], [3.983, 1.467, 21.799], [5.738, 8.13, 22.272], [6.39, 2.594, 19.239], [3.988, 0.213, 23.382], [3.99, 9.246, 21.988], [9.444, 5.475, 19.7], [7.785, 1.286, 19.69], [0.486, 3.993, 21.989], [4.37, 2.488, 17.015], [9.376, 10.192, 11.791], [2.627, 10.025, 12.921], [6.989, 7.0, 12.701], [3.96, 6.156, 19.569], [6.595, 0.325, 12.97], [4.957, 3.641, 9.848], [5.951, 10.272, 15.522], [0.432, 2.618, 14.008], [1.561, 5.211, 15.809], [6.882, 4.952, 16.291], [7.402, 0.076, 18.138], [9.783, 6.708, 15.298], [1.009, 1.158, 12.321], [4.502, 6.214, 9.661], [4.163, 2.472, 12.791], [6.198, 8.79, 13.935], [0.768, 8.648, 12.718], [9.052, 9.172, 18.192], [7.562, 4.966, 14.238], [5.881, 1.856, 12.034], [10.188, 8.866, 14.844]]}, "structure_after_r2SCAN": {"cell_angstrom": [10.5, 10.5, 29.0], "elements": "O O O Si O Si O Si O O O Si Si O Si O Si O O Si O O O Si Si O O O Si Si O Si O Si O Si O Si O Si O O Si O Si O O O O Si O O O O O O O O O O Si O Si O Si O O O O O Si O O O O O Hf O Hf Hf Hf Hf O O O O Hf O O Hf O O Hf O O Hf O O Hf O O O Hf O O O O Hf O Hf Hf O O O Hf O Hf O Hf O Hf O O Hf O O O O O O O O O O Hf Hf O Hf O Hf O O Hf O O O Y O Y O O O Zr O O O O O O O Zr O Zr Y Zr Y", "tags": "0001011001011100000101101101110001101010100110110100101011000011010100011111211122112121222222122211211121212212221112121112222121121121221221121111111111111111111111", "positions_angstrom": [[5.747, 2.725, 7.537], [1.735, 3.892, 5.568], [0.318, 4.396, 7.715], [6.278, 2.911, 9.139], [6.294, 5.914, 7.397], [3.836, 4.798, 10.177], [0.807, 6.492, 9.236], [0.259, 4.372, 6.087], [9.318, 0.576, 5.306], [7.364, 2.804, 10.66], [5.131, 6.697, 5.301], [10.053, 1.037, 11.48], [0.775, 4.865, 9.192], [9.649, 4.098, 14.501], [8.843, 1.992, 5.967], [10.344, 5.91, 5.684], [7.461, 5.685, 8.499], [9.013, 8.357, 5.946], [1.593, 8.544, 7.67], [4.862, 0.003, 9.833], [6.5, 4.325, 5.346], [4.281, 8.778, 13.289], [9.878, 1.222, 9.891], [5.953, 2.95, 5.948], [1.388, 8.0, 9.169], [1.501, 9.999, 14.789], [3.918, 0.04, 8.533], [2.322, 4.451, 9.597], [10.26, 5.148, 15.672], [4.313, 7.77, 9.268], [9.634, 3.344, 5.477], [9.035, 6.769, 6.148], [1.346, 0.962, 8.339], [10.148, 8.731, 11.461], [1.745, 3.681, 13.04], [6.416, 5.857, 5.768], [4.228, 0.346, 11.255], [2.049, 9.017, 6.188], [5.35, 8.91, 9.814], [10.226, 0.905, 8.37], [7.266, 6.455, 9.909], [4.352, 7.884, 7.64], [3.193, 3.701, 6.296], [0.402, 8.944, 10.033], [7.876, 6.527, 11.41], [0.735, 9.336, 5.33], [2.841, 8.14, 9.887], [6.905, 2.772, 13.553], [9.304, 1.963, 7.536], [8.788, 3.633, 10.976], [8.743, 6.346, 7.721], [9.842, 10.011, 7.643], [8.304, 4.961, 11.831], [4.4, 3.028, 5.383], [9.426, 1.247, 14.529], [3.531, 5.275, 6.777], [5.98, 1.237, 9.674], [3.748, 4.913, 11.783], [7.236, 1.981, 5.632], [2.794, 10.474, 6.295], [9.833, 9.723, 6.043], [7.792, 6.409, 5.193], [3.331, 3.859, 12.955], [3.903, 4.372, 14.401], [3.943, 6.858, 6.403], [10.076, 4.216, 10.128], [7.516, 4.09, 8.816], [9.179, 7.46, 11.364], [2.828, 7.73, 5.59], [3.059, 2.506, 7.418], [2.815, 0.906, 7.648], [9.444, 2.504, 12.005], [9.28, -0.221, 19.518], [1.693, 2.194, 15.491], [6.003, 7.1, 15.084], [8.964, 7.752, 19.977], [0.297, 5.17, 23.224], [8.092, 9.366, 14.473], [2.922, 3.855, 15.984], [0.497, 0.93, 19.591], [2.048, 7.834, 22.119], [7.296, 5.17, 23.224], [4.918, 10.223, 18.984], [10.103, 9.86, 16.674], [7.298, 6.423, 21.64], [5.608, 7.349, 20.081], [9.046, 7.834, 22.122], [1.612, 10.11, 18.684], [7.295, 3.699, 21.836], [5.543, 2.583, 22.126], [0.296, 8.949, 21.836], [9.045, 4.022, 23.651], [7.298, -0.082, 23.23], [7.294, 1.172, 21.648], [6.759, 1.939, 16.344], [0.296, -0.083, 23.23], [5.551, 9.271, 23.651], [2.046, 4.02, 23.653], [0.319, 6.713, 19.457], [1.6, 2.563, 20.013], [7.299, 8.951, 21.832], [4.175, 4.885, 17.209], [7.383, 6.36, 19.587], [-0.107, 7.557, 17.792], [5.541, 1.215, 23.602], [0.376, 1.875, 17.824], [2.045, 6.463, 23.591], [5.736, 6.516, 16.874], [5.546, 6.465, 23.594], [3.795, 5.17, 23.222], [1.407, 0.383, 16.568], [3.793, 3.697, 21.834], [9.044, 9.269, 23.654], [9.048, 1.213, 23.602], [3.398, 9.114, 18.671], [9.826, 4.461, 17.076], [5.834, 3.461, 17.409], [2.044, 1.21, 23.604], [7.466, 0.945, 14.654], [5.544, 4.024, 23.648], [5.31, 0.493, 17.1], [3.356, 10.141, 16.901], [7.345, 7.386, 17.796], [2.044, 2.58, 22.128], [0.296, 6.422, 21.638], [3.796, 6.423, 21.638], [2.049, 9.268, 23.649], [9.135, 2.358, 19.894], [9.049, 6.463, 23.596], [6.062, 5.094, 18.768], [2.199, 7.655, 19.909], [0.296, 1.17, 21.646], [1.486, 5.129, 18.968], [4.13, 7.446, 17.793], [9.044, 2.582, 22.127], [-0.006, 3.751, 18.801], [3.793, 1.171, 21.646], [5.549, 7.834, 22.119], [6.222, 2.318, 19.043], [3.798, -0.083, 23.229], [3.801, 8.95, 21.835], [9.262, 5.215, 19.56], [7.591, 0.999, 19.543], [0.296, 3.697, 21.836], [4.22, 2.323, 16.863], [9.3, 10.112, 11.736], [2.576, 9.896, 12.848], [6.95, 6.929, 12.644], [3.786, 5.935, 19.408], [6.523, 0.242, 12.902], [4.963, 3.642, 9.863], [5.831, 10.144, 15.403], [0.347, 2.503, 13.946], [1.388, 5.085, 15.702], [6.7, 4.798, 16.164], [7.276, -0.154, 17.934], [9.53, 6.514, 15.166], [0.938, 1.052, 12.291], [4.469, 6.201, 9.649], [4.106, 2.466, 12.701], [6.117, 8.68, 13.846], [0.709, 8.552, 12.65], [8.89, 8.922, 18.036], [7.498, 4.965, 14.178], [5.846, 1.826, 12.012], [10.098, 8.696, 14.743]]}, "run_times": ["melt and quench of 2 cells with the learned potential PET-MAD, 64 runs (166 atoms): 2,063 to 6,118 s each on 4 vCPUs (AMD EPYC, Intel Xeon).", "r²SCAN relaxation, 128 runs (166 atoms): 125 to 1,102 s each on 16 vCPUs (AMD EPYC, Intel Xeon).", "HSE06 single point, 4 runs (166 atoms): 423 to 1,475 s each on 16 vCPUs (AMD EPYC, Intel Xeon)."]}